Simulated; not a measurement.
{"formula": "Ba3Se2S", "space_group": "P-3m1", "property": "lattice thermal conductivity", "of": {"temperature_K": 600}, "method": {"name": "the phonons' Boltzmann equation with three-phonon, four-phonon and isotope scattering, and wave-like tunnelling between branches, on forces from r²SCAN+rVV10", "program": "The DFT code, phono3py 4.13 and FourPhonon 1.3, with our own scripts for the force constants", "known_error": "In our test of r²SCAN near 300 K on 44 crystals that are bonded in three dimensions, it lay typically 13% above single crystals' measured values and 50% above polycrystals', and one in ten was off by a factor of 2."}, "notes": ["Se and S are ordered here on sites with like surroundings, over which a real sample may mix them at random. The conductivity is the ordered model's. Scattering by disorder is left out, so the disordered alloy's may be several times lower, above all where it mixes unlike masses.", "The conductivity is a mean over directions, for the perfect lattice as it is at 0 K, whether or not that survives to this temperature.", "The force constants were fitted to the forces in 124 randomly displaced supercells, with Born charges found by perturbation theory with r²SCAN.", "The strongest bonds set the cubic forces' share, which says little of a loosely held atom.", "The carriers' medians are weighted by the heat that each mode carries, and that of the free path needn't be the product of the other two. These medians follow whichever modes still carry the heat, so more scattering can raise them.", "Branches are counted from the lowest at each wavevector.", "The phonons' mesh has 2,023 wavevectors, and a listed mode's share of the heat is that of all its equivalent wavevectors together. The modes nearest Γ also stand for the longer waves that the mesh misses, so their shares, and those of the lowest frequencies, depend on the mesh. The four-phonon rates are sampled at random, so the lifetime and share of a mode that is scattered mostly that way can be far off.", "Tunnelling between branches is in the conductivity, and is left out of the shares of the heat and of the medians.", "An element's sites are numbered in the order in which the structure lists them.", "Wavevectors q are in the reciprocal axes of the conventional cell.", "The remaining notes are on the crystal's structure and ground state.", "The gap in r²SCAN+rVV10 is typically 20 to 30% too narrow, by our tests."], "values": {"conductivity_W_per_m_K": 2.6, "conductivity_by_axis_W_per_m_K": {"a": 2.5, "b": 2.5, "c": 2.6}, "isotopically_pure_conductivity_W_per_m_K": 2.6, "conductivity_in_100_nm_grains_W_per_m_K": 2.0, "conductivity_by_axis_within_one_100_nm_grain_W_per_m_K": {"a": 2.0, "b": 2.0, "c": 1.9}, "frequency_below_which_heat_is_carried_in_100_nm_grains_cm-1": {"50%": 57, "90%": 93}, "percent_of_heat_by_the_lowest_three_branches_in_100_nm_grains": 61, "lattice_thermal_diffusivity_mm2_per_s": 2.2, "isochoric_heat_capacity_MJ_per_m3_K": 1.18, "heat_carriers": {"median_free_path_nm": 15, "median_speed_km_per_s": 1.8, "median_lifetime_ps": 8.1, "percent_of_heat_capacity_that_carries_half_the_heat": 4.0}, "frequency_below_which_heat_is_carried_cm-1": {"50%": 51, "90%": 90}, "percent_of_heat_by_frequency_cm-1": {"0 to 20": 16, "20 to 30": 11, "30 to 40": 11, "40 to 50": 11, "50 to 60": 15, "60 to 70": 13, "70 to 80": 8, "80 to 90": 5, "90 to 100": 5, "over 100": 5}, "percent_of_heat_by_branch": {"1": 30, "2": 21, "3": 18, "4": 7, "5": 6, "6": 4, "7 to 18": 14}, "modes_that_carry_the_most_heat": [{"branch": 2, "at": "q = (1/17, 0, 1/7)", "equivalent_wavevectors": 6, "frequency_cm-1": 12, "speed_km_per_s": 1.8, "lifetime_ps": 200, "percent_of_heat": 2.5}, {"branch": 3, "at": "q = (0, 0, 1/7)", "equivalent_wavevectors": 2, "frequency_cm-1": 15, "speed_km_per_s": 3.6, "lifetime_ps": 130, "percent_of_heat": 2.4}, {"branch": 1, "at": "q = (1/17, 0, 1/7)", "equivalent_wavevectors": 6, "frequency_cm-1": 12, "speed_km_per_s": 1.9, "lifetime_ps": 180, "percent_of_heat": 2.4}, {"branch": 1, "at": "q = (1/17, 1/17, 0)", "equivalent_wavevectors": 6, "frequency_cm-1": 16, "speed_km_per_s": 1.9, "lifetime_ps": 160, "percent_of_heat": 1.9}, {"branch": 3, "at": "q = (1/17, 0, 0)", "equivalent_wavevectors": 6, "frequency_cm-1": 19, "speed_km_per_s": 4.2, "lifetime_ps": 22, "percent_of_heat": 1.8}, {"branch": 1, "at": "q = (2/17, 1/17, 1/7)", "equivalent_wavevectors": 12, "frequency_cm-1": 25, "speed_km_per_s": 1.8, "lifetime_ps": 66, "percent_of_heat": 1.1}, {"branch": 3, "at": "q = (0, 1/17, 1/7)", "equivalent_wavevectors": 6, "frequency_cm-1": 25, "speed_km_per_s": 3.8, "lifetime_ps": 20, "percent_of_heat": 1.1}, {"branch": 1, "at": "q = (0, 1/17, 1/7)", "equivalent_wavevectors": 6, "frequency_cm-1": 13, "speed_km_per_s": 2.5, "lifetime_ps": 44, "percent_of_heat": 1.0}], "heat_capacity_weighted_anharmonic_linewidth_percent_of_frequency": 3.7, "that_linewidth_without_four_phonon_scattering_percent": 2.0, "cubic_forces_at_classical_thermal_displacements_percent_of_harmonic": 28, "four_phonon_percent_of_heat_carrying_phonons_scattering": 17, "tunnelling_percent_of_conductivity": 6}, "structure": {"cell": {"a": 4.621, "c": 11.323}, "sites": [["Ba", "1a", 0, 0, 0], ["Ba", "2d", "1/3", "2/3", 0.3405], ["Se", "2d", "1/3", "2/3", 0.8298], ["S", "1b", 0, 0, 0.5]], "relaxed_in": "r²SCAN+rVV10", "starting_structure": "a calculated one from the Open Quantum Materials Database"}, "ground_state": {"method": "r²SCAN+rVV10", "program": "dft", "energy_above_hull_meV_per_atom": 4, "magnetic_order": "none"}, "notes_on_the_results": {"notes": ["The conductivity would be 25% higher without four-phonon scattering, and 2% lower in the relaxation-time approximation.", "Our own correction for the longest sound waves, which phono3py's mesh samples poorly, gives 6% of the conductivity.", "The grains' walls are taken to scatter every phonon. The conductivity in grains includes 0.15 W/(m K) of tunnelling, which was calculated again with the walls' scattering added to the modes' widths. The values by axis within one grain include tunnelling.", "Tunnelling isn't calculated again for the mean values without four-phonon scattering and with one isotope of each element, but is held at 0.15 W/(m K).", "By the fitted force constants, the lowest optical mode at Γ is 63 cm⁻¹, moving the atoms mostly perpendicular to c, with 83% of its kinetic energy on Ba (83% on Ba2) and 17% on Se; and the lowest mode of the waves that double the cell, at A, is 36 cm⁻¹, moving the atoms mostly perpendicular to c, with 69% of its kinetic energy on Ba (45% on Ba1 and 23% on Ba2) and 31% on Se. Under 40 cm⁻¹ the fit can be off by tens of cm⁻¹, and can hide a weak instability. A mode can be low because its atoms are heavy, so these shares needn't show which atom is held most loosely.", "A separate calculation of its harmonic spectrum, by frozen waves, found no imaginary mode at its own wavevectors."]}, "run_times": {"this_property": ["Drawing of randomly displaced supercells: 1 s on 4 vCPUs (AMD EPYC).", "r²SCAN+rVV10 single point, 64 runs: from 7 s (30 atoms, 2×2×2 k-mesh) to 17 s (30 atoms, 20 k-points) on 16 vCPUs (AMD EPYC), summing to 10 min.", "r²SCAN+rVV10 single point, 64 runs: from 11 s (18 atoms, 2×2×2 k-mesh) to 37 s (24 atoms, 8 k-points) on 4 vCPUs, summing to 23 min.", "r²SCAN DFPT permittivity and Born charges with their ground state (6 atoms, 72 k-points, further k-points of its own for the field's response): 31 s on 4 vCPUs (AMD EPYC).", "phono3py and FourPhonon, phonon Boltzmann transport with three-phonon scattering and randomly sampled four-phonon processes, after a fit of force constants to given forces (6 atoms, 2,023 three-phonon q-points): 2.1 min on 16 vCPUs (Intel Xeon).", "Together these used 4.9 vCPU-hours."]}}